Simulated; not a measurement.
{"formula": "NiICl", "space_group": "C2/m", "property": "relaxed structure and formation energy", "method": {"name": "r²SCAN+U+rVV10 (U = 2.4 eV on Ni)", "program": "dft", "known_error": "On oxides and halides with a U in our tests, it missed measured formation enthalpies by 0.03 eV per atom and volumes by 2% on average. Its competing phases and elements may have used any of our builds. Put on one zero, their energies agreed within 0.13 meV per atom in nine of ten, but about one magnetic run in fifty ended in another state."}, "notes": ["A learned potential took the relaxation's first steps, and DFT finished it. No distortion of lower symmetry was looked for, except any that an order of spins or orbitals brings, so the crystal may be unstable against one.", "The values with spin–orbit coupling rest on a further run, with no atom moved and the spins started along c. All the others leave it out.", "The hull is built from a list of measured and predicted phases of these elements, in the same method. Most of those were relaxed by a learned potential and then loosely by DFT, which in a few left the potential's cell as it was.", "The energies of the metals with a U, and of O₂, F₂ and Cl₂, each have a shift that is fitted to measured formation enthalpies.", "The formation energy is relative to Ni's fitted energy, solid I₂ and Cl₂'s fitted energy.", "Our list of phases has no other structure of this formula, so none was compared.", "Its gap is called direct or indirect in the zone of the magnetic cell, which is twice as large as the crystal's primitive cell and folds its bands.", "In our tests on five chlorides and bromides, the gap in r²SCAN with a U was up to 1.5 eV too narrow.", "r²SCAN+U+rVV10 can choose the wrong magnetic order, or give one to a crystal that really has none."], "structure": {"cell": {"a": 13.317, "b": 3.757, "c": 6.359, "beta": 109.09}, "sites": [["Ni", "4i", 0.2491, 0, 0.2367], ["I", "4i", 0.3784, 0, 0.6706], ["Cl", "4i", 0.1498, 0, 0.8475]], "relaxed_in": "r²SCAN+U+rVV10 (U = 2.4 eV on Ni)", "before_relaxation": {"source": "a calculated one from the Alexandria database", "space_group": "C2/m", "cell": {"a": 13.958, "b": 3.76, "c": 6.409, "beta": 104.49}, "sites": [["Ni", "4i", 0.2496, 0, 0.236], ["I", "4i", 0.3645, 0, 0.6442], ["Cl", "4i", 0.1566, 0, 0.867]]}}, "values": {"formation_energy_eV_per_atom": -0.633, "energy_above_hull_meV_per_atom": 28, "band_gap_eV": 1.61, "gap_is_direct": false, "least_direct_gap_eV": 1.66, "density_g_per_cm3": 4.88, "volume_Å3_per_atom": 25.06, "magnetic_order": "antiferromagnetic", "kind_of_order_is_decided_in_this_method": true, "net_moment_μB_per_formula_unit": 0.0, "formation_energy_with_spin_orbit_eV_per_atom": -0.625, "band_gap_with_spin_orbit_eV": 1.51, "dimensions_of_bonding": 2, "is_polar": false, "nearest_neighbours_Å": {"Ni–Cl": 2.39, "Ni–I": 2.72}, "neighbours": {"Ni": "3 Cl (1 at 2.39 and 2 at 2.47 Å) and 3 I (2 at 2.72 and 1 at 2.73 Å) [NiCl₃I₃ octahedron, angles 86 to 99°]", "I": "3 Ni (2 at 2.72 and 1 at 2.73 Å)", "Cl": "3 Ni (1 at 2.39 and 2 at 2.47 Å)"}, "shortest_distances_of_other_pairs_Å": {"Ni–Ni": 3.55}, "lowest_mixture_of_other_formulas": [{"formula": "NiCl2", "space_group": "R-3m", "share_of_atoms": 0.5, "formation_energy_eV_per_atom": -1.039, "structure_is_from": "the Materials Project"}, {"formula": "NiI2", "space_group": "R-3m", "share_of_atoms": 0.5, "formation_energy_eV_per_atom": -0.283, "structure_is_from": "the Materials Project"}], "energy_above_that_mixture_meV_per_atom": 28}, "notes_on_the_results": {"notes": ["Through its 3 I and 3 Cl, Ni shares edges with 6 Ni.", "The strongest bonds, judged by their lengths, form layers, and the shortest contact between those is I–Cl at 3.90 Å.", "Occupations of the d shells' natural orbitals, out of 1 for each spin, with U = 2.4 eV on Ni: Ni, majority 1.00 × 5 and minority 1.00, 0.99 × 2, 0.22, 0.21."]}, "run_times": {"relaxation_and_ground_state": ["The learned potential PET-OMat, first guess at the structure, which DFT may not use (6 atoms): 8 s on 4 vCPUs (AMD EPYC).", "r²SCAN+U+rVV10 single point, 17 runs: from 7 s (6 atoms, 48 k-points, light settings) to 27 s (6 atoms, 135 k-points, spin-polarised, light settings) on 4 vCPUs (Intel Xeon), summing to 4.2 min.", "r²SCAN+U+rVV10 single point, 7 runs (12 atoms, spin-polarised, light settings): from 7 s to 13 s (both of those: 64 k-points) on 16 vCPUs (Intel Xeon), summing to 73 s.", "r²SCAN+U+rVV10 relaxation, 7 runs (spin-polarised): from 6 s (6 atoms, 72 k-points, 2 steps) to 31 s (12 atoms, 36 k-points, 9 steps) on 16 vCPUs (Intel Xeon), summing to 2.0 min.", "r²SCAN+U+rVV10 single point with band energies, 3 runs (12 atoms, spin-polarised): from 8 s (24 k-points, bands at 14 k-points) to 34 s (144 k-points, bands at 88 k-points) on 16 vCPUs (Intel Xeon), summing to 71 s.", "r²SCAN+U+rVV10+SOC single point with band energies (12 atoms, 24 k-points, bands at 14 k-points): 33 s on 16 vCPUs (Intel Xeon).", "Together these used 97 vCPU-minutes."]}}